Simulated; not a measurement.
{"formula": "Ca7CuPt2O12", "space_group": "C2", "property": "refractive index and optical absorption", "method": {"name": "r²SCAN by independent particles, moved to HSE06's gap, without excitons, local fields, phonons or spin–orbit coupling", "program": "dft", "known_error": "We have no test on magnets, and in our tests on 54 other crystals with direct gaps over 1.2 eV, it missed the refractive index measured below the gap by 3% on average."}, "notes": ["Spin–orbit coupling, which is left out, narrows the band gap by an estimated 0.07 eV, and may move the onsets by as much.", "The onsets share the error of HSE06's gap. In our tests on nine magnetic oxides of copper, HSE06's gap was always wider than the measured one, by 1.4 eV on average.", "Coordinates of k are in the reciprocal axes of the conventional cell.", "The remaining notes are on the crystal's structure and ground state.", "r²SCAN binds monovalent Cu in oxides too weakly against divalent Cu and the metal, by about 0.1 eV for each Cu atom in our test against measurement. So it makes Cu₂O unstable against CuO and Cu, though the real one is stable.", "r²SCAN can choose the wrong magnetic order, or give one to a crystal that really has none."], "caution": "Some of these results are doubtful; see the notes after them.", "values": {"refractive_index_at_long_wavelengths": 2.03, "electronic_permittivity": 4.13, "refractive_index_at_589_nm": 2.08, "refractive_index_at_589_nm_by_polarisation": {"along b": 2.05, "at 34° from c": 2.06, "at 35° from a": 2.14}, "birefringence_at_long_wavelengths": 0.075, "birefringence_at_589_nm": 0.088, "abbe_number": 27, "onset_of_direct_absorption_at_1_per_μm_eV": 3.23, "onset_above_band_gap_eV": 0.05, "onset_of_direct_absorption_at_10_per_μm_eV": 5.07, "direct_absorption_at_589_nm_per_μm": 0, "efficiency_of_an_ideal_solar_cell_0.5_μm_thick_by_direct_absorption_percent": 2.5}, "structure": {"cell": {"a": 9.145, "b": 9.311, "c": 6.487, "beta": 91.1}, "sites": [["Ca", "2a", 0, 0, 0], ["Ca", "2a", 0, 0.3582, 0], ["Ca", "2b", 0, 0.2104, 0.5], ["Ca", "4c", 0.1808, 0.6836, 0.1341], ["Ca", "4c", 0.1867, 0.5415, 0.6322], ["Cu", "2b", 0, 0.8036, 0.5], ["Pt", "4c", 0.246, 0.8693, 0.75], ["O", "4c", 0.0641, 0.4741, 0.3034], ["O", "4c", 0.0557, 0.7645, 0.793], ["O", "4c", 0.1359, 0.0518, 0.6868], ["O", "4c", 0.1372, 0.1878, 0.1822], ["O", "4c", 0.2131, 0.8038, 0.456], ["O", "4c", 0.2375, 0.4274, 0.9505]], "relaxed_in": "r²SCAN", "starting_structure": "a measured one from the Crystallography Open Database"}, "ground_state": {"method": "r²SCAN", "program": "dft", "energy_above_hull_meV_per_atom": 15, "magnetic_order": "ferromagnetic", "kind_of_order_is_decided_in_this_method": false}, "notes_on_the_results": {"notes": ["Every transition is moved up by 1.86 eV, which makes the least direct gap 3.18 eV, as in HSE06. That is also its band gap.", "The transition across r²SCAN's least direct gap, at the zone-boundary point k = (0, 1, 0), is weak: its Kane energy 2|p|²/m is 0.04 eV, as a mean over polarisations. No transition at that point up to 3.0 eV higher has a mean Kane energy of 1 eV.", "Some polarisation reaches 1 per μm at 3.19 eV, and at 3.44 eV all of them do, a spread of 0.25 eV. The first polarisation lies at 30° from a and the last along b, 90° apart.", "Up to 10 eV, the mean ε₂, smoothed, has peaks of 0.38 at 3.5 eV, 1.5 at 5.5 eV, 5.1 at 6.7 eV and 6.5 at 8.9 eV.", "Sunlight (AM1.5G) offers 1.1 mA/cm² above the band gap of 3.18 eV, of which a film 500 nm thick on a mirror, with no reflection at its front, absorbs 0.9. With only the radiative loss of a perfect absorber with that gap, a film's efficiency would be 2.5%. That is as uncertain as the absorption near the edge.", "The shift exceeds the gap that it corrects, so the strength of the absorption near the edge is uncertain. Where that absorption is strong, the index is uncertain too, even at long wavelengths. In a magnet one shift for all transitions is crude, and those within an ion's own shell, which colour many such crystals, are missing. If p, d or f levels of Pt form a band edge, spin–orbit coupling mixes them, which can brighten a weak or forbidden transition, though not one that parity forbids, and can shrink the spread between polarisations.", "The remaining notes are on the crystal's structure and ground state.", "The magnetic order is undecided, since the lowest states are too close to rank with confidence.", "The gap depends on the order: in r²SCAN and on the same k-points, another state, with opposed spins and no net moment, has a gap that is 0.10 eV wider.", "Without a U, the gap in r²SCAN of a compound with moments on an open d shell can be several times too narrow."]}, "run_times": {"this_property": ["HSE06 single point (22 atoms, 32 k-points, spin-polarised): 68 s on 16 vCPUs (AMD EPYC).", "r²SCAN single point with independent-particle optics, 2 runs (22 atoms, 128 k-points, spin-polarised): 88 s (1 k-point for the optics, 73 empty bands) and 14 min (107 empty bands) on 16 vCPUs (AMD EPYC).", "Together these used 4.3 vCPU-hours."]}}